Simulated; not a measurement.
{"material": "amorphous SiO₂/largely crystalline HfO₂ with an oxide layer of 50% Pa and 50% Ti, at 3.6×10¹⁴ cations/cm²", "family": "thinner and thicker dipole layers between amorphous silica and largely crystalline hafnia", "design": {"dopant": "Pa", "codopant": "Ti", "share": 50, "cations": 4}, "added_cations_1e14_per_cm2": {"Pa": 1.81, "Ti": 1.81}, "method": "Learned potentials made this structure. NEP89 quenched the two films, and PET-MAD relaxed them, and then, with every mass set to 25 u, melted the middle of the stack at 5000 K, held it at 3200 K for 4.5 ps, cooled it to 1400 K in 9 ps and then to 100 K, and relaxed it. r²SCAN at 500 eV (PAW, Γ point, dipole correction) then relaxed it for up to 12 steps, towards 0.12 eV/Å. Atoms tagged 0 stayed where the potentials put them, and those tagged 2 moved as one body. The undoped stacks' and crystalline oxides' values were calculated beforehand in the DFT code, with the same PAW files. A threshold shift is the vacuum step of a blank, which is the same stack with a layer of HfO₂, less this stack's. The blank's layer has as many cations as this one. What HSE06 adds to the blank is taken from a blank with eight. No cell was tested for whether bonds still join the silica to the hafnia.", "check_against_measurements": "At this dose the method failed its check. With La, Al and Y, mean shifts from the blank were 0.165 V off, where predicting no shift gives 0.166, though the three came out in the measured order. From the stack with no layer, which wasn't the check's zero, they were 0.05 V off. The measured values were interpolated or scaled from other doses, and the other elements and quantities are unchecked at this one. No measured shift was compared for Pa. Measured with Ti alone, in other stacks: about +0.25 V for 1 nm of its oxide (Maeng et al., Applied Physics Letters 96, 082905, 2010).", "limits": "There is no silicon channel, gate metal or fixed charge, and the layer was put at the interface by hand. The potentials have no explicit long-range electrostatics. PET-MAD's energies favour large dipoles more than r²SCAN's do, so it probably exaggerates differences between layers. The slab's free faces can set its gap. The melt's height is fixed by an assumed volume for each oxide, which the added thickness mostly repeats.", "note": "This is one small glass. Its step scatters from glass to glass by 0.6 to 1.2 V, depending on the layer, so only the mean of many is a prediction. A state's shares are as the DFT code divides it among the atoms, and another division would give other shares.", "zero_of_the_shifts": "The blank only adds HfO₂ to HfO₂, which should shift nothing, yet its vacuum step lies 0.21 ± 0.05 V from that of the stack with no layer, for an unknown cause. So the zero of these shifts is unsure by about that much, and those from the blank were mostly more negative than the measured ones. This layer's mean shift is negative from the blank and positive from the stack with no layer, so the calculation doesn't show which way it moves a threshold.", "threshold_shift_of_all_cells_V": {"mean": -0.113, "standard_error": 0.058, "cells": 128, "mean_from_the_stack_with_no_layer": 0.1}, "r2SCAN": {"vacuum_step_hafnia_less_silica_eV": -0.903, "slab_gap_eV": 3.19, "highest_filled_state_shares": {"O": 0.95, "Si": 0.0, "Hf": 0.05, "Ti": 0.0, "Pa": 0.0}, "lowest_empty_state_shares": {"O": 0.14, "Si": 0.0, "Hf": 0.01, "Ti": 0.13, "Pa": 0.71}, "threshold_shift_V": -0.347, "largest_force_left_eV_per_angstrom": 0.067, "dopants": {"Pa": {"effective_coordination_number": 5.05, "oxygen_bond_angstrom": 2.154, "share_of_its_oxygens_on_Si": 0.3, "share_of_its_oxygens_on_Hf": 0.6}, "Ti": {"effective_coordination_number": 4.39, "oxygen_bond_angstrom": 1.857, "share_of_its_oxygens_on_Si": 0.11, "share_of_its_oxygens_on_Hf": 0.78}}, "Si_O_Si_bridges": 42, "oxygens_on_one_Si": 12, "O_O_bonds": 0}, "structure_from_the_learned_potentials": {"cell_angstrom": [10.5, 10.5, 28.0], "elements": "O O Si O O O O O O Si Si Si Si O O Si O Si O O O Si Si O O Si O O Si O O O O Si O Si Si O O Si O O O O O O O O Si O O O Si O O O O Si Si Si Si O Si Si O O O O O Si O O Hf O O Hf O Hf Hf O O O Hf Hf O O Hf O Hf O Hf O O O Hf O Hf O O O O O Hf O O O O O O O O O O O O O O O O Hf O O Hf Hf O O O Hf O O Hf Hf O O O Hf O O Hf Hf O Hf Hf Hf Ti O Ti O Pa Pa O O O O O O O", "tags": "1100100101001000111011101110101010011110011010010110010101100001001110102121212121212111222222121111122122221112111121111112112222112222122121221111111111111", "positions_angstrom": [[0.608, 10.131, 12.039], [4.481, 8.541, 9.922], [0.344, 5.976, 6.226], [9.718, 9.804, 5.414], [3.69, 2.95, 10.129], [4.152, 6.838, 7.912], [7.251, 0.693, 5.298], [8.081, 3.709, 11.352], [0.529, 8.757, 7.533], [7.173, 10.14, 11.392], [0.458, 9.596, 8.905], [3.5, 6.407, 6.485], [1.953, 6.581, 15.487], [6.832, 5.11, 6.776], [0.654, 3.058, 7.957], [5.507, 4.121, 6.644], [7.05, 10.206, 9.777], [9.924, 8.98, 11.568], [7.988, 5.455, 9.226], [6.113, 8.684, 7.918], [1.047, 2.513, 10.432], [5.158, 3.477, 9.742], [8.339, 5.23, 10.81], [4.323, 5.068, 6.029], [0.044, 7.764, 12.372], [2.118, 9.948, 11.309], [3.132, 8.964, 12.109], [5.189, 3.599, 8.152], [0.168, 2.078, 9.182], [5.562, 2.706, 5.772], [5.556, 8.046, 17.96], [8.28, 10.356, 7.502], [7.635, 1.154, 11.808], [6.818, 10.139, 8.185], [4.544, 0.043, 5.382], [2.52, 2.426, 11.084], [5.737, 5.664, 11.957], [6.347, 0.466, 18.869], [9.811, 9.074, 9.93], [5.759, 1.071, 5.935], [3.595, 9.379, 7.533], [4.888, 7.036, 12.042], [6.362, 2.415, 9.98], [9.48, 6.137, 7.155], [3.525, 6.932, 15.571], [8.721, 3.647, 7.506], [3.735, 7.748, 5.523], [1.794, 9.341, 9.846], [0.486, 8.895, 5.899], [9.106, 1.991, 9.673], [9.846, 5.518, 11.22], [1.92, 6.02, 6.703], [4.563, 8.34, 8.337], [7.475, 4.817, 15.13], [1.916, 9.595, 5.454], [5.366, 4.835, 10.597], [0.292, 7.362, 5.329], [4.597, 8.518, 11.532], [8.074, 6.26, 15.545], [8.717, 0.44, 6.03], [3.476, 9.358, 5.904], [0.119, 4.393, 5.747], [10.071, 3.192, 6.741], [7.824, 2.297, 10.658], [9.642, 1.796, 6.029], [0.574, 0.648, 8.529], [5.776, 9.563, 11.972], [2.852, 0.864, 11.302], [5.441, 4.828, 13.288], [8.234, 5.179, 7.643], [8.385, 9.239, 11.986], [5.866, 0.78, 7.532], [6.686, 5.871, 21.175], [6.596, 2.53, 15.145], [4.937, 6.985, 20.884], [8.652, 7.568, 18.656], [6.684, 4.498, 22.647], [5.238, 4.172, 18.612], [1.438, 3.208, 22.275], [6.842, 5.64, 19.12], [3.188, 4.499, 22.646], [6.463, 10.338, 15.66], [8.437, 8.458, 22.271], [4.036, 6.904, 17.476], [1.439, 9.713, 20.688], [8.435, 1.408, 16.674], [8.602, 4.407, 18.48], [10.353, 0.533, 19.039], [3.185, 5.871, 21.172], [3.186, 9.748, 22.647], [10.187, 0.625, 21.171], [10.186, 4.501, 22.648], [3.187, 2.058, 22.702], [6.687, 7.308, 22.7], [1.285, 9.565, 18.597], [1.438, 4.462, 20.691], [5.415, 4.152, 15.15], [10.343, 3.23, 18.837], [3.024, 0.539, 19.05], [3.513, 3.507, 14.988], [1.678, 5.704, 16.875], [8.435, 4.463, 20.692], [8.437, 3.207, 22.275], [6.98, 3.144, 18.323], [10.187, 2.06, 22.699], [3.186, 7.307, 22.697], [4.937, 1.736, 20.884], [10.187, 7.31, 22.699], [2.199, 0.913, 14.268], [2.995, 8.51, 18.231], [2.356, 3.233, 12.455], [8.435, 9.712, 20.687], [4.374, 0.431, 16.987], [3.339, 5.704, 19.001], [10.026, 3.893, 13.779], [1.124, 0.126, 16.854], [8.436, 6.987, 20.883], [10.043, 5.768, 19.104], [5.213, 5.266, 16.906], [6.405, 1.374, 17.006], [1.644, 2.753, 16.966], [9.359, 6.516, 14.629], [1.535, 4.419, 18.485], [6.686, 0.622, 21.174], [9.416, 3.737, 16.658], [3.234, 3.22, 18.863], [10.186, 9.751, 22.641], [1.438, 8.458, 22.271], [4.936, 9.709, 20.69], [1.438, 1.739, 20.884], [10.269, 1.718, 17.419], [8.625, 2.976, 15.066], [4.938, 4.46, 20.689], [6.687, 2.058, 22.7], [6.687, 9.749, 22.646], [4.937, 8.455, 22.273], [8.454, 6.189, 17.152], [8.436, 1.738, 20.883], [3.186, 0.622, 21.175], [10.383, 5.895, 13.122], [1.436, 6.988, 20.882], [4.759, 9.726, 18.568], [10.186, 5.873, 21.175], [4.938, 3.207, 22.273], [3.235, 1.828, 17.608], [1.594, 5.615, 14.195], [7.71, 9.155, 15.727], [7.055, 7.481, 15.297], [0.74, 10.055, 14.687], [1.624, 3.098, 14.432], [1.202, 8.015, 15.319], [4.839, 2.772, 17.107], [10.44, 8.204, 18.616], [9.268, 9.608, 14.777], [8.171, 8.998, 17.449], [10.347, 1.695, 15.046], [7.304, 6.108, 11.724]]}, "structure_after_r2SCAN": {"cell_angstrom": [10.5, 10.5, 28.0], "elements": "O O Si O O O O O O Si Si Si Si O O Si O Si O O O Si Si O O Si O O Si O O O O Si O Si Si O O Si O O O O O O O O Si O O O Si O O O O Si Si Si Si O Si Si O O O O O Si O O Hf O O Hf O Hf Hf O O O Hf Hf O O Hf O Hf O Hf O O O Hf O Hf O O O O O Hf O O O O O O O O O O O O O O O O Hf O O Hf Hf O O O Hf O O Hf Hf O O O Hf O O Hf Hf O Hf Hf Hf Ti O Ti O Pa Pa O O O O O O O", "tags": "1100100101001000111011101110101010011110011010010110010101100001001110102121212121212111222222121111122122221112111121111112112222112222122121221111111111111", "positions_angstrom": [[0.662, 10.151, 12.014], [4.483, 8.557, 9.921], [0.344, 5.976, 6.226], [9.718, 9.804, 5.414], [3.715, 2.949, 10.073], [4.152, 6.838, 7.912], [7.251, 0.693, 5.298], [8.107, 3.735, 11.365], [0.529, 8.757, 7.533], [7.21, 10.144, 11.39], [0.458, 9.596, 8.905], [3.5, 6.407, 6.485], [2.265, 6.639, 15.348], [6.832, 5.11, 6.776], [0.654, 3.058, 7.957], [5.507, 4.121, 6.644], [7.068, 10.203, 9.776], [9.962, 9.001, 11.563], [8.0, 5.445, 9.22], [6.113, 8.684, 7.918], [1.073, 2.507, 10.431], [5.187, 3.491, 9.739], [8.398, 5.242, 10.793], [4.323, 5.068, 6.029], [0.158, 7.757, 12.246], [2.154, 9.942, 11.257], [3.157, 8.98, 12.103], [5.189, 3.599, 8.152], [0.181, 2.08, 9.184], [5.562, 2.706, 5.772], [5.906, 8.126, 17.805], [8.28, 10.356, 7.502], [7.664, 1.162, 11.797], [6.818, 10.139, 8.185], [4.544, 0.043, 5.382], [2.564, 2.423, 11.038], [5.82, 5.703, 11.918], [6.748, 0.535, 18.749], [9.809, 9.113, 9.931], [5.759, 1.071, 5.935], [3.595, 9.379, 7.533], [4.919, 7.043, 12.028], [6.392, 2.434, 9.981], [9.48, 6.137, 7.155], [3.835, 7.02, 15.42], [8.721, 3.647, 7.506], [3.735, 7.748, 5.523], [1.806, 9.314, 9.816], [0.486, 8.895, 5.899], [9.124, 2.008, 9.678], [9.924, 5.495, 11.147], [1.92, 6.02, 6.703], [4.563, 8.34, 8.337], [7.794, 4.847, 15.079], [1.916, 9.595, 5.454], [5.389, 4.847, 10.595], [0.292, 7.362, 5.329], [4.633, 8.53, 11.529], [8.401, 6.298, 15.451], [8.717, 0.44, 6.03], [3.476, 9.358, 5.904], [0.119, 4.393, 5.747], [10.071, 3.192, 6.741], [7.849, 2.321, 10.664], [9.642, 1.796, 6.029], [0.574, 0.648, 8.529], [5.81, 9.57, 11.971], [2.893, 0.853, 11.228], [5.656, 4.86, 13.261], [8.234, 5.179, 7.643], [8.429, 9.255, 12.005], [5.866, 0.78, 7.532], [7.112, 5.975, 21.065], [6.943, 2.557, 15.035], [5.363, 7.088, 20.774], [9.072, 7.616, 18.541], [7.11, 4.602, 22.538], [5.65, 4.288, 18.509], [1.864, 3.311, 22.166], [7.263, 5.744, 19.005], [3.614, 4.602, 22.536], [6.834, 10.38, 15.572], [8.863, 8.561, 22.161], [4.375, 6.999, 17.324], [1.865, 9.816, 20.579], [8.807, 1.467, 16.582], [9.006, 4.477, 18.37], [10.77, 0.636, 18.945], [3.611, 5.975, 21.063], [3.612, 9.852, 22.537], [10.613, 0.728, 21.061], [10.612, 4.604, 22.538], [3.613, 2.161, 22.592], [7.113, 7.411, 22.59], [1.677, 9.656, 18.502], [1.864, 4.566, 20.582], [5.745, 4.17, 15.098], [10.74, 3.31, 18.741], [3.431, 0.638, 18.941], [3.821, 3.565, 14.936], [2.033, 5.741, 16.73], [8.861, 4.566, 20.583], [8.863, 3.311, 22.165], [7.378, 3.246, 18.21], [10.613, 2.163, 22.59], [3.612, 7.411, 22.588], [5.363, 1.84, 20.775], [10.613, 7.414, 22.589], [2.482, 1.022, 14.177], [3.374, 8.61, 18.109], [2.481, 3.262, 12.399], [8.861, 9.816, 20.577], [4.773, 0.521, 16.894], [3.724, 5.811, 18.88], [10.31, 3.92, 13.672], [1.436, 0.149, 16.733], [8.862, 7.091, 20.774], [10.472, 5.846, 18.981], [5.556, 5.358, 16.798], [6.798, 1.429, 16.902], [2.025, 2.805, 16.885], [9.666, 6.523, 14.5], [1.912, 4.509, 18.394], [7.112, 0.725, 21.065], [9.805, 3.784, 16.554], [3.639, 3.32, 18.757], [10.612, 9.854, 22.531], [1.864, 8.561, 22.162], [5.362, 9.813, 20.58], [1.864, 1.843, 20.774], [10.644, 1.792, 17.323], [8.962, 3.022, 14.977], [5.364, 4.564, 20.58], [7.113, 2.161, 22.591], [7.113, 9.852, 22.536], [5.363, 8.559, 22.164], [8.856, 6.24, 17.032], [8.862, 1.842, 20.774], [3.612, 0.726, 21.066], [10.648, 5.885, 12.987], [1.862, 7.091, 20.773], [5.148, 9.794, 18.468], [10.612, 5.976, 21.066], [5.364, 3.31, 22.163], [3.65, 1.93, 17.516], [1.888, 5.663, 14.068], [8.072, 9.186, 15.602], [7.384, 7.515, 15.193], [1.082, 10.107, 14.606], [1.931, 3.164, 14.425], [1.494, 8.065, 15.226], [5.254, 2.868, 17.01], [10.845, 8.296, 18.555], [9.616, 9.689, 14.629], [8.578, 9.024, 17.314], [10.716, 1.763, 14.989], [7.368, 6.173, 11.651]]}, "run_times": ["melt and quench of 2 cells with the learned potential PET-MAD, 64 runs (157 atoms): 2,881 to 5,072 s each on 4 vCPUs (AMD EPYC, Intel Xeon).", "r²SCAN relaxation, 128 runs (157 atoms): 194 to 1,286 s each on 16 vCPUs (AMD EPYC, Intel Xeon).", "HSE06 single point, 4 runs (157 atoms): 409 to 692 s each on 16 vCPUs (AMD EPYC)."]}